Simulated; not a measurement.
{"formula": "Ti5Bi", "space_group": "P-62m", "property": "plasma frequency and Fermi velocity", "method": {"name": "r²SCAN", "program": "The DFT code and BoltzTraP2 26.3.1", "known_error": "In our tests on 28 metals, its plasma frequencies missed the measured ones by 13% in the median and were mostly too high, most of all in the magnets Fe and FeSn, at 1.7 and 2.6 times the measured."}, "notes": ["BoltzTraP2 interpolated the bands from 168 irreducible k-points. The sums over the Fermi surface are at 300 K, without spin–orbit coupling. The plasma frequency is Drude's, unscreened. All electrons are taken to have one mean free path λ, which isn't calculated. Correlations that make electrons heavier are left out.", "These are the figures of the magnetic order that is given, and can change much with that order."], "caution": "The crystal's structure or ground state is in some doubt; see the notes after the results.", "values": {"plasma_frequency_eV": 2.46, "rms_fermi_velocity_1e5_m_per_s": 2.12, "resistivity_times_mean_free_path_1e-16_ohm_m2": 19.5, "lowest_plasma_frequency_eV": 2.08, "highest_plasma_frequency_eV": 3.09, "resistivity_times_mean_free_path_along_best_axis_1e-16_ohm_m2": 11.9, "resistivity_times_mean_free_path_along_worst_axis_1e-16_ohm_m2": 28.7, "spin_polarisation_of_current_percent": 4}, "structure": {"cell": {"a": 5.116, "c": 4.863}, "sites": [["Ti", "2c", "1/3", "2/3", 0], ["Ti", "3g", 0.3241, 0, 0.5], ["Bi", "1a", 0, 0, 0]], "relaxed_in": "r²SCAN", "starting_structure": "a calculated one from the Open Quantum Materials Database"}, "ground_state": {"method": "r²SCAN", "program": "dft", "energy_above_hull_meV_per_atom": 109, "magnetic_order": "ferrimagnetic"}, "notes_on_the_results": {"notes": ["The plasma frequency is 2.08 eV in the ab plane and 3.09 along c, with a root mean square of 2.46.", "The resistivity times λ is 28.7 × 10⁻¹⁶ Ω m² in the ab plane and 11.9 along c, with a harmonic mean of 19.5.", "The mean plasma frequency is 1.71 eV for the spin of the positive moments and 1.77 eV for the spin of the negative moments, which add in squares. In these sums the two spins have 0.56 and 0.39 states per eV and atom, with root-mean-square velocities of 1.91 and 2.38 × 10⁵ m/s. With one relaxation time, the current's spin polarisation is 4%, in favour of the spin of the negative moments.", "The remaining notes are on the crystal's structure and ground state.", "Another structure of this formula, one from Alexandria in space group Cmmm, lies 89 meV per atom below the crystal.", "DFT often gives a metal weak moments that the real one lacks, so this one's may not be real."]}, "run_times": {"this_property": ["r²SCAN single point with band energies (6 atoms, 10×10×10 k-mesh, bands at 72 k-points, spin-polarised): 45 s on 4 vCPUs (Intel Xeon).", "r²SCAN single point with band energies, 2 runs (6 atoms, 10×10×10 k-mesh, spin-polarised): 25 s (bands at 168 k-points) and 43 s (bands at 320 k-points) on 16 vCPUs (Intel Xeon).", "BoltzTraP2, band interpolation and Boltzmann transport, 2 runs (6 atoms, 12 bands): 4 s (72 irreducible k-points) and 4 s (168 irreducible k-points) on 4 vCPUs (AMD EPYC).", "Together these used 22 vCPU-minutes."]}}